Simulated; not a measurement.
{"formula": "K3Sm2ErSe6", "space_group": "C2/m", "property": "effective masses", "method": {"name": "r²SCAN+rVV10 without spin–orbit coupling or phonons, as the bare bands' conductivity masses, averaged over each edge's carriers at 300 K", "program": "Our DFT code and BoltzTraP2 26.3.1", "known_error": "We have no test with 4f electrons in the core, and in our tests against HSE06 with spin–orbit coupling, r²SCAN's mean masses were 8% off for the electrons of 12 semiconductors and 13% off for the holes of nine, which were mostly too light."}, "notes": ["A carrier's mass is the harmonic mean over directions.", "The distance to the next band is the least at one k-point, among the states within 0.1 eV of the edge.", "Real 4f levels, which are left out, can lie within the gap, and then take the place of a band edge.", "Coordinates of k are in the reciprocal axes of the conventional cell.", "The remaining notes are on the crystal's structure and ground state.", "Sm and Er are calculated as trivalent, with their 4f electrons held in the core, so those moments and levels are left out. Their PAW files are pslibrary's, regenerated with an added f projector that was set by agreement with VASP.", "Sm's empty 4f level may really lie below the conduction band, and narrow the gap.", "The gap in r²SCAN+rVV10 is usually too narrow, unless a real 4f level lies inside it."], "values": {"electron_mass_mₑ": 0.53, "electron_masses_by_direction_mₑ": {"along a": 0.46, "along b": 0.46, "normal to the ab plane": 0.72}, "electron_density_of_states_mass_mₑ": 1.4, "effective_density_of_conduction_states_at_300_K_per_cm3": 4e+19, "conduction_bottom_at": "zone-boundary point k = (0, 1, 0)", "distance_to_the_next_conduction_band_eV": 0.37, "hole_mass_mₑ": 0.71, "hole_masses_by_direction_mₑ": {"along a": 0.51, "along b": 0.51, "normal to the ab plane": 2.9}, "hole_density_of_states_mass_mₑ": 1.3, "effective_density_of_valence_states_at_300_K_per_cm3": 3.8e+19, "valence_top_at": "Γ", "distance_to_the_next_valence_band_eV": 0.0}, "structure": {"cell": {"a": 7.297, "b": 12.644, "c": 7.94, "beta": 107.85}, "sites": [["K", "2a", 0, 0, 0], ["K", "4g", 0, 0.3318, 0], ["Sm", "4h", 0, 0.1664, 0.5], ["Er", "2d", 0, 0.5, 0.5], ["Se", "4i", 0.2439, 0, 0.71], ["Se", "8j", 0.2329, 0.3369, 0.7095]], "relaxed_in": "r²SCAN+rVV10", "starting_structure": "a calculated one from the Alexandria database"}, "ground_state": {"method": "r²SCAN+rVV10", "program": "our DFT code", "energy_above_hull_meV_per_atom": 2, "magnetic_order_without_4f_moments": "none"}, "notes_on_the_results": {"notes": ["Two bands meet at the valence top, to within 5 meV."]}, "run_times": {"this_property": ["Our DFT code, r²SCAN+rVV10 single point with band energies, 6 runs (12 atoms, 30 k-points): from 12 s (bands at 53 k-points) to 28 s (bands at 320 k-points) on 16 vCPUs (Intel Xeon), summing to 2.2 min.", "BoltzTraP2, band interpolation and Boltzmann transport (12 atoms, 6 bands, 772 irreducible k-points): 29 s on 4 vCPUs (AMD EPYC).", "Together these used 37 vCPU-minutes."]}}